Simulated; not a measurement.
{"formula": "SrCa3S4", "space_group": "Cmmm", "property": "infrared spectrum", "method": {"name": "r²SCAN, from the harmonic vibrations at Γ and the Born charges", "program": "dft", "known_error": "In our tests of r²SCAN on 200 measured infrared and Raman lines of 41 crystals, half of the frequencies were within 1.6% and nine in ten within 7%, soft ones worst, but no intensity was compared with a measurement."}, "notes": ["By symmetry, the optical modes are 2Ag + 2B1g + B2g + B3g, seen in Raman spectra alone; 4B1u + 5B2u + 5B3u, seen in infrared spectra alone; and Au, seen in neither.", "Only a few kinds of bond are examined in naming a mode's motion, so it may also stretch others.", "The lines are at their harmonic, transverse frequencies. Stability away from Γ wasn't calculated. Intensities are areas, averaged over directions and for a mole of the formula as it's written. A relative one has the largest as 100, and is null where symmetry forbids the line. Brackets give the direction of the field that is absorbed. Only the main shares of the kinetic energy are given.", "The remaining notes are on the crystal's structure and ground state.", "The gap in r²SCAN is typically 20 to 30% too narrow, by our tests."], "caution": "Some of these results are doubtful; see the notes after them.", "structure": {"cell": {"a": 8.187, "b": 11.575, "c": 4.09}, "sites": [["Sr", "2a", 0, 0, 0], ["Ca", "2b", 0.5, 0, 0], ["Ca", "4f", 0.25, 0.25, 0.5], ["S", "4h", 0.259, 0, 0.5], ["S", "4i", 0, 0.2545, 0]], "relaxed_in": "r²SCAN", "starting_structure": "a calculated one from the Alexandria database"}, "values": {"infrared_active_lines": 14, "strongest_line_cm-1": 204, "its_intensity_km_per_mol": 907, "total_intensity_km_per_mol": 3373, "highest_polar_longitudinal_frequency_cm-1": 336, "lines": [{"frequency_cm-1": 109, "symmetry": "B3u (∥ a)", "relative_intensity": 0, "raman_active": false, "kinetic_energy": "Ca 37%, Sr 36%, S 27%"}, {"frequency_cm-1": 109, "symmetry": "B1u (∥ c)", "relative_intensity": 0, "raman_active": false, "kinetic_energy": "Sr 43%, Ca 31%, S 27%"}, {"frequency_cm-1": 136, "symmetry": "B2u (∥ b)", "relative_intensity": 0, "raman_active": false, "kinetic_energy": "Sr 55%, Ca 39%"}, {"frequency_cm-1": 147, "symmetry": "B1u (∥ c)", "relative_intensity": 0, "raman_active": false, "kinetic_energy": "Ca 65%, Sr 24%"}, {"frequency_cm-1": 148, "symmetry": "Au", "relative_intensity": null, "raman_active": false, "kinetic_energy": "Ca 100%"}, {"frequency_cm-1": 151, "symmetry": "B3u (∥ a)", "relative_intensity": 0, "raman_active": false, "kinetic_energy": "Ca 86%"}, {"frequency_cm-1": 174, "symmetry": "B1g", "relative_intensity": null, "raman_active": true, "kinetic_energy": "S 100%", "motion": "stretches Ca–S"}, {"frequency_cm-1": 178, "symmetry": "B3g", "relative_intensity": null, "raman_active": true, "kinetic_energy": "S 100%", "motion": "stretches Ca–S"}, {"frequency_cm-1": 180, "symmetry": "B2u (∥ b)", "relative_intensity": 0, "raman_active": false, "kinetic_energy": "Ca 84%"}, {"frequency_cm-1": 203, "symmetry": "B3u (∥ a)", "relative_intensity": 87, "raman_active": false, "kinetic_energy": "S 55%, Ca 43%", "motion": "stretches Ca–S"}, {"frequency_cm-1": 204, "symmetry": "B2u (∥ b)", "relative_intensity": 100, "raman_active": false, "kinetic_energy": "S 58%, Ca 40%", "motion": "stretches Ca–S"}, {"frequency_cm-1": 204, "symmetry": "B1u (∥ c)", "relative_intensity": 81, "raman_active": false, "kinetic_energy": "S 57%, Ca 43%", "motion": "stretches Ca–S"}, {"frequency_cm-1": 212, "symmetry": "B2g", "relative_intensity": null, "raman_active": true, "kinetic_energy": "S 100%", "motion": "stretches Sr–S and Ca–S"}, {"frequency_cm-1": 215, "symmetry": "Ag", "relative_intensity": null, "raman_active": true, "kinetic_energy": "S 100%", "motion": "stretches Sr–S and Ca–S"}, {"frequency_cm-1": 226, "symmetry": "B3u (∥ a)", "relative_intensity": 17, "raman_active": false, "kinetic_energy": "S 61%, Sr 24%, Ca 16%", "motion": "stretches Sr–S and Ca–S"}, {"frequency_cm-1": 235, "symmetry": "B1u (∥ c)", "relative_intensity": 42, "raman_active": false, "kinetic_energy": "S 67%, Ca 26%", "motion": "stretches Ca–S and Sr–S"}, {"frequency_cm-1": 250, "symmetry": "B2u (∥ b)", "relative_intensity": 9, "raman_active": false, "kinetic_energy": "S 72%, Ca 17%", "motion": "stretches Sr–S and Ca–S"}, {"frequency_cm-1": 254, "symmetry": "B1g", "relative_intensity": null, "raman_active": true, "kinetic_energy": "S 100%", "motion": "stretches Ca–S"}, {"frequency_cm-1": 259, "symmetry": "B3u (∥ a)", "relative_intensity": 19, "raman_active": false, "kinetic_energy": "Ca 83%", "motion": "stretches Ca–S"}, {"frequency_cm-1": 262, "symmetry": "B2u (∥ b)", "relative_intensity": 14, "raman_active": false, "kinetic_energy": "Ca 84%", "motion": "stretches Ca–S"}, {"frequency_cm-1": 275, "symmetry": "Ag", "relative_intensity": null, "raman_active": true, "kinetic_energy": "S 100%", "motion": "stretches Sr–S and Ca–S"}]}, "ground_state": {"method": "r²SCAN", "program": "dft", "energy_above_hull_meV_per_atom": 15, "magnetic_order": "none"}, "notes_on_the_results": {"notes": ["The second strongest line, at 203 cm⁻¹, is 87% as strong as the strongest, so a small error could make them change places.", "The Born charges, as means over directions and each element's atoms, are 2.36 for Sr, 2.33 for Ca and −2.34 for S."]}, "run_times": {"this_property": ["r²SCAN DFPT Γ-point phonons, permittivity and Born charges with their ground state (8 atoms, 80 k-points, further k-points of its own for the field's response): 25 s on 16 vCPUs (Intel Xeon)."]}}